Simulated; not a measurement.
{"formula": "TiTeSe4", "space_group": "C2/m", "property": "spin–orbit splittings at the band edges", "method": {"name": "r²SCAN with spin–orbit coupling", "program": "dft", "known_error": "In our tests on 11 semiconductors with no atom heavier than tellurium, r²SCAN's split-off energies were typically 5% under the measured ones (in Carrier and Wei, arXiv:cond-mat/0403409), while its gaps are usually too narrow, and its spin splittings have had only one test against measurement (Sakano et al., arXiv:1205.3005)."}, "notes": ["The bands, and so the gap, were made self-consistent with spin–orbit coupling, with no atom moved.", "The crystal has an inversion, which with time reversal keeps every level twofold, so no band's spins are split.", "Coordinates of k are in the reciprocal axes of the conventional cell."], "caution": "The crystal's structure or ground state is in some doubt; see the notes after the results.", "values": {"r²SCAN_gap_without_the_coupling_eV": 0.17, "r²SCAN_gap_with_the_coupling_eV": 0.14, "valence_top_at": "zone-boundary point k = (0, 0, 0.5)", "conduction_bottom_at": "zone-boundary point k = (1, 0, 0)", "valence_spin_splitting_meV": 0, "valence_spin_splitting_coefficient_α_eV_Å": 0, "conduction_spin_splitting_meV": 0, "conduction_spin_splitting_coefficient_α_eV_Å": 0}, "structure": {"cell": {"a": 12.516, "b": 3.731, "c": 6.668, "beta": 99.5}, "sites": [["Ti", "2a", 0, 0, 0], ["Te", "2d", 0, 0.5, 0.5], ["Se", "4i", 0.1273, 0, 0.3449], ["Se", "4i", 0.3795, 0, 0.1154]], "relaxed_in": "r²SCAN+rVV10", "starting_structure": "a calculated one from the Open Quantum Materials Database"}, "ground_state": {"method": "r²SCAN+rVV10", "program": "dft", "energy_above_hull_meV_per_atom": 32, "magnetic_order": "none"}, "notes_on_the_results": {"notes": ["Without the coupling, neither edge is a threefold level that lies clear of the other bands, so no split-off energy is given.", "The remaining notes are on the crystal's structure and ground state.", "The crystal's relaxation began in space group P-1 with 6 atoms in the primitive cell, and ended within 0.03 Å of the higher symmetry of space group C2/m.", "Another structure of this formula, one built by analogy in space group P2/m, lies 6 meV per atom below the crystal.", "In r²SCAN+rVV10, a gap as narrow as this crystal's is often half the real one, or less."]}, "run_times": {"this_property": ["r²SCAN single point, 2 runs (6 atoms): 6 s (72 k-points) and 23 s (270 k-points) on 4 vCPUs (Intel Xeon).", "r²SCAN single point with band energies (6 atoms, 144 k-points, bands at 216 k-points): 13 s on 16 vCPUs (Intel Xeon).", "r²SCAN single point with band energies (6 atoms, 144 k-points, bands at 25 k-points): 21 s on 4 vCPUs (Intel Xeon).", "r²SCAN+SOC single point with band energies (6 atoms, 96 k-points, with a search for the band edges over many further k-points): 25 s on 16 vCPUs (Intel Xeon).", "Together these used 13 vCPU-minutes."]}}